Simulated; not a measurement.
{"formula": "AgNbF6", "space_group": "C2/m", "property": "orbital make-up of the electronic states", "method": {"name": "r²SCAN, with Löwdin's projections of the states", "program": "our DFT code", "known_error": "In our tests on 61 crystals, our DFT code and VASP agreed within 0.05 eV on a centre and 1 point on a share nine times in ten, but another choice of orbitals often changes a share by 10 to 60% of itself, and typically moves a centre by 0.1 eV, or by 0.3 for an early metal's d and 0.7 for a metal's p."}, "notes": ["Our DFT code projects the states on free atoms' orbitals, made orthogonal by Löwdin's method, and our own script averages over energy, so counts and shares are approximate.", "A shell's centre is the mean energy of the middle 80% of its filled states, over all its element's atoms, and its marks are the means around their 10% and 90% points. Its count includes its share of the bonds, so a formally empty shell has one too.", "What a shell has below the lowest energy that is counted, as in the 2s bands of N, O and F, is left out, so its count can be short.", "Energies are from the valence-band top, and states are counted down to −12 eV. A shell may have gaps between its marks, so its centre is a mean and needn't be a level. Weight in a distant band can pull a mark far out, and the centre too.", "The shares of the highest filled and the lowest empty state are means over any states that are degenerate with them. Those within 0.3 eV can differ, since a flatter band nearby can outweigh that state.", "The rest of the states lies in shells that aren't named, such as most elements' outer s, or in no orbital, as between the atoms. Most metals' empty p shells aren't projected on, so their neighbours' counts and shares take in part of that weight.", "The remaining notes are on the crystal's structure and ground state.", "r²SCAN puts Cu's and Ag's filled d levels too high, so such a compound's gap is typically 1 to 2 eV too narrow, and can close."], "structure": {"cell": {"a": 8.256, "b": 6.442, "c": 5.41, "beta": 115.24}, "sites": [["Ag", "2a", 0, 0, 0], ["Nb", "2d", 0, 0.5, 0.5], ["F", "4i", 0.2599, 0, 0.464], ["F", "8j", 0.0654, 0.2917, 0.776]], "relaxed_in": "r²SCAN", "starting_structure": "a calculated one from the Alexandria database"}, "values": {"filled_shells": {"Ag 4d": {"electrons_per_atom": 9.9, "centre_eV": -0.61, "lower_mark_eV": -1.6, "upper_mark_eV": -0.2}, "Nb 4d": {"electrons_per_atom": 2.2, "centre_eV": -5.79, "lower_mark_eV": -6.6, "upper_mark_eV": -4.9}, "F 2p": {"electrons_per_atom": 5.5, "centre_eV": -4.3, "lower_mark_eV": -6.0, "upper_mark_eV": -3.3}}, "shares_within_0.3_eV_of_the_valence_band_top_percent": {"Ag 4d": 88, "F 2p": 10, "Nb 4d": 1, "the rest": 1}, "shares_within_0.3_eV_of_the_conduction_band_bottom_percent": {"Nb 4d": 70, "F 2p": 23, "the rest": 7}, "shares_of_the_highest_filled_state_percent": {"Ag 4d": 85, "F 2p": 14, "the rest": 1}, "shares_of_the_lowest_empty_state_percent": {"Nb 4d": 67, "F 2p": 18, "Ag 4d": 1, "the rest": 14}}, "ground_state": {"method": "r²SCAN", "program": "our DFT code", "energy_above_hull_meV_per_atom": 10, "magnetic_order": "none"}, "notes_on_the_results": {"notes": ["The remaining notes are on the crystal's structure and ground state.", "The crystal lies 10 meV per atom above another structure of this formula, one from the Materials Project in space group P4_2/mcm."]}, "run_times": {"this_property": ["Our DFT code, r²SCAN single point with density of states (8 atoms, 5×5×5 k-mesh, 12×12×12 k-mesh for the density of states): 15 s on 16 vCPUs (AMD EPYC)."]}}